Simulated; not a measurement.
{"material": "amorphous Hf₅₀Zr₃₄Al₁₆ oxynitride with 23% N", "nominal_atomic_percent": {"Al": 5.88, "Hf": 18.37, "N": 14.55, "O": 48.71, "Zr": 12.49}, "how_its_cells_were_made": "The learned potential PET-MAD-S 1.6 cooled 6 melts of about 98 atoms (starting temperature 4200 to 4400 K) at 92 to 290 K/ps, with its pressure corrected to DFT's, to 45% of their starting temperature, and then to 300 K in a few ps. VASP, in r²SCAN+rVV10 without spin, then relaxed each glass's atoms and volume at 0 K. Springs kept the hot anions from pairing. So fast a quench leaves more disorder than a real glass has, and the composition may really crystallise or unmix.", "cell": "Number 5 of 6. One cell's values scatter about the glass's.", "atoms_in_the_cell": {"Al": 6, "Hf": 17, "N": 14, "O": 46, "Zr": 12}, "structure": {"method": "A learned potential's quench, last relaxed in r²SCAN+rVV10 by our DFT code.", "cubic_cell_side_angstrom": 10.582, "positions_angstrom": {"Al": [[7.23, 2.85, 2.69], [8.28, 3.97, 5.68], [0.51, 5.44, 6.73], [6.27, 8.9, 7.41], [8.71, 0.39, 7.89], [9.83, 3.83, 1.33]], "Hf": [[0.37, 4.98, 3.73], [0.2, 5.97, 9.6], [2.78, 4.53, 8.73], [1.01, 0.07, 9.29], [9.81, 1.59, 4.09], [3.88, 9.65, 10.21], [10.57, 9.47, 6.35], [0.28, 8.14, 1.97], [4.05, 3.03, 3.93], [2.37, 7.62, 4.39], [5.48, 4.19, 7.11], [8.53, 8.47, 9.64], [1.43, 2.21, 6.52], [8.01, 8.82, 4.01], [3.12, 7.62, 7.65], [5.85, 6.45, 9.34], [9.69, 3.0, 8.82]], "N": [[6.56, 7.41, 3.27], [1.36, 6.55, 2.69], [4.9, 0.64, 9.21], [4.02, 6.86, 3.34], [0.28, 1.78, 10.42], [9.96, 9.49, 8.32], [7.35, 7.39, 8.26], [8.08, 2.63, 4.45], [9.09, 7.76, 2.68], [4.29, 5.8, 8.01], [9.61, 4.49, 10.25], [3.1, 1.7, 5.26], [0.92, 3.87, 7.77], [6.91, 5.25, 5.95]], "O": [[3.77, 4.14, 2.18], [6.77, 8.06, 5.82], [9.88, 6.32, 7.79], [10.38, 1.31, 7.66], [2.26, 0.77, 7.77], [2.33, 8.95, 9.04], [1.08, 9.08, 3.61], [6.41, 2.18, 1.02], [3.4, 3.27, 10.31], [0.37, 9.72, 0.61], [8.98, 10.54, 3.22], [1.7, 6.26, 7.98], [8.22, 9.98, 0.38], [5.89, 2.27, 6.55], [8.25, 1.55, 9.23], [8.53, 3.48, 7.32], [8.44, 0.23, 6.04], [6.36, 10.07, 3.76], [9.37, 8.18, 5.5], [3.52, 8.18, 1.08], [4.0, 7.57, 5.85], [6.7, 4.46, 2.09], [10.05, 7.43, 0.04], [3.59, 9.47, 3.83], [3.66, 3.13, 7.55], [4.92, 5.87, 0.47], [9.63, 5.2, 5.46], [2.58, 0.47, 0.14], [0.59, 0.57, 5.3], [1.7, 8.53, 6.3], [6.1, 4.36, 9.23], [0.89, 3.76, 2.05], [7.31, 9.92, 8.49], [4.89, 8.35, 8.63], [5.77, 2.2, 3.63], [5.5, 10.28, 6.49], [3.21, 1.61, 2.56], [7.26, 7.19, 0.23], [4.51, 4.55, 5.2], [0.66, 1.14, 2.59], [8.92, 2.42, 1.99], [1.48, 5.9, 5.28], [5.54, 9.82, 0.88], [9.29, 5.0, 2.59], [0.54, 3.12, 4.77], [2.0, 5.56, 10.42]], "Zr": [[5.41, 6.5, 4.87], [5.01, 8.76, 2.61], [6.61, 0.63, 10.26], [6.67, 0.98, 5.15], [2.05, 2.3, 1.03], [8.26, 6.71, 6.58], [5.27, 3.84, 0.55], [3.15, 6.14, 1.62], [7.74, 6.35, 1.98], [9.71, 0.59, 1.17], [2.24, 0.36, 3.84], [4.29, 1.11, 7.36]]}}, "density": {"method": "The volume that VASP's r²SCAN+rVV10 gave after the learned potential's quench.", "known_error": "It was 4% from the measured density (root mean square) in 45 oxide glasses and dense films.", "g_per_cm3": 7.32}, "thermal_conductivity": {"method": "Calculated by the harmonic theory of Allen and Feldman, in r²SCAN+rVV10 without spin, by our plane-wave PAW DFT code. That relaxed the cell's atoms again at its volume, to 0.003 eV/Å, and found its force constants by perturbation theory, at 500 eV and Γ. They were interpolated to 4×4×4 wavevectors, with the long-ranged forces of the Born charges. A mode's diffusivity sums its couplings to the others by the heat flux, and we gave that sum's delta function a Gaussian's standard deviation of 1.3 meV, which is four spacings of the lower half of the modes. The modes have Bose–Einstein statistics, and the structure is frozen at every temperature. Anharmonicity, the long free paths of sound waves, any electrons' heat and a film's interfaces are left out.", "known_error": "It usually reads low, and it failed its check on films. For about 55 bulk oxide glasses at room temperature, it gave a median 0.8 of the measured value, and 0.65 to 1.1 for eight in ten. About a quarter of those were measured as diffusivities, which we multiplied by our own heat capacities. For 19 oxide and nitride films the median was 0.8 too, but that range was 0.5 to 1.6, and it predicted the changes between one laboratory's films no better than assuming none. In–Zn and In–Ga–Zn oxides read 0.45 to 0.75, and no oxide of Hf or Zr could be checked. Other temperatures are nearly unchecked, and the cold values can be much lower still, as Si₃N₄'s was at 100 K.", "at_300_k_w_per_m_k": 0.828, "along_x_y_and_z_at_300_k_w_per_m_k": [0.862, 0.82, 0.802], "by_temperature_w_per_m_k": {"100 K": 0.392, "150 K": 0.552, "200 K": 0.674, "250 K": 0.764, "300 K": 0.828, "400 K": 0.909, "500 K": 0.955, "600 K": 0.982}}, "dielectric_response": {"method": "Perturbation theory in r²SCAN+rVV10 by our DFT code, on a shifted 2×2×2 mesh, with the ions' part from the harmonic modes at Γ. One soft mode can dominate that part in a cell.", "known_error": "These weren't themselves checked against measurements. In 356 oxide cells both constants were a median 2% above those of a method in VASP, whose static constant erred by about 25% against measured oxides. That one was 1.6 to 1.8 times too high for five of nine films with much La or Zr, and only 0.4 to 0.6 of the four highest measured constants, those of Nb₂O₅, SrTa₂O₆, LaLuO₃ and a bismuth borate.", "electronic_dielectric_constant": 4.92, "static_dielectric_constant": 19.4, "mean_born_charges_e": {"Al": 2.97, "Hf": 4.86, "N": -3.14, "O": -2.57, "Zr": 5.13}}, "notes_on_the_results": {"remarks": ["1 of the 6 melts showed Bragg peaks at first, and ended amorphous only when cooled again, faster."]}, "run_times": ["r²SCAN+rVV10 relaxation, perturbation theory with a field and Allen–Feldman sums in our DFT code (95 atoms): 582 s on 16 vCPUs (AMD EPYC)."]}